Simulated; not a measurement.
{"formula": "Na2In(CO3)(PO4)", "space_group": "P2_1/m", "property": "orbital make-up of the electronic states", "method": {"name": "r²SCAN, with Löwdin's projections of the states", "program": "our DFT code", "known_error": "In our tests on 61 crystals, our DFT code and VASP agreed within 0.05 eV on a centre and 1 point on a share nine times in ten, but another choice of orbitals often changes a share by 10 to 60% of itself, and typically moves a centre by 0.1 eV, or by 0.3 for an early metal's d and 0.7 for a metal's p."}, "notes": ["Our DFT code projects the states on free atoms' orbitals, made orthogonal by Löwdin's method, and our own script averages over energy, so counts and shares are approximate.", "A shell's centre is the mean energy of the middle 80% of its filled states, over all its element's atoms, and its marks are the means around their 10% and 90% points. Its count includes its share of the bonds, so a formally empty shell has one too.", "What a shell has below the lowest energy that is counted, as in the 2s bands of N, O and F, is left out, so its count can be short.", "Energies are from the valence-band top, and states are counted down to −12 eV, or −17 for In 5s. A shell may have gaps between its marks, so its centre is a mean and needn't be a level. Weight in a distant band can pull a mark far out, and the centre too.", "The shares of the highest filled and the lowest empty state are means over any states that are degenerate with them. Those within 0.3 eV can differ, since a flatter band nearby can outweigh that state.", "These states are calculated without spin–orbit coupling, which would split In 5p.", "The remaining notes are on the crystal's structure and ground state.", "The gap in r²SCAN is typically 20 to 30% too narrow, by our tests."], "caution": "Some of these results are doubtful; see the notes after them.", "values": {"filled_shells": {"In 5s": {"electrons_per_atom": 0.5, "centre_eV": -6.33, "lower_mark_eV": -8.7, "upper_mark_eV": -3.1}, "In 5p": {"electrons_per_atom": 0.8, "centre_eV": -4.97, "lower_mark_eV": -7.8, "upper_mark_eV": -2.2}, "C 2p": {"electrons_per_atom": 1.4, "centre_eV": -5.56, "lower_mark_eV": -6.2, "upper_mark_eV": -5.1}, "P 3p": {"electrons_per_atom": 1.0, "centre_eV": -5.51, "lower_mark_eV": -6.7, "upper_mark_eV": -3.5}, "O 2p": {"electrons_per_atom": 4.9, "centre_eV": -3.1, "lower_mark_eV": -6.6, "upper_mark_eV": -0.9}}, "shares_within_0.3_eV_of_the_valence_band_top_percent": {"O 2p": 97, "In 5p": 1, "the rest": 2}, "shares_within_0.3_eV_of_the_conduction_band_bottom_percent": {"In 5s": 35, "O 2p": 13, "In 5p": 6, "P 3p": 1, "the rest": 45}, "shares_of_the_highest_filled_state_percent": {"O 2p": 97, "In 5p": 1, "the rest": 2}, "shares_of_the_lowest_empty_state_percent": {"In 5s": 33, "O 2p": 11, "In 5p": 5, "P 3p": 1, "the rest": 51}}, "structure": {"cell": {"a": 5.211, "b": 6.726, "c": 9.098, "beta": 89.16}, "sites": [["Na", "4f", 0.2337, 0.0028, 0.2149], ["In", "2e", 0.2177, 0.25, 0.6345], ["C", "2e", 0.2752, 0.25, 0.921], ["P", "2e", 0.7172, 0.25, 0.4218], ["O", "2e", 0.048, 0.25, 0.8642], ["O", "2e", 0.3154, 0.25, 0.0558], ["O", "2e", 0.4178, 0.25, 0.4296], ["O", "2e", 0.4659, 0.25, 0.8237], ["O", "2e", 0.8159, 0.25, 0.5815], ["O", "4f", 0.1855, 0.5658, 0.6606]], "relaxed_in": "r²SCAN", "starting_structure": "a calculated one from the Materials Project"}, "ground_state": {"method": "r²SCAN", "program": "our DFT code", "energy_above_hull_meV_per_atom": 20, "magnetic_order": "none"}, "notes_on_the_results": {"notes": ["The rest of the states lies in shells that aren't named, such as most elements' outer s, or in no orbital, as between the atoms. At the conduction-band bottom it is so large that the named shells are a poor description. Most metals' empty p shells aren't projected on, so their neighbours' counts and shares take in part of that weight."]}, "run_times": {"this_property": ["Our DFT code, r²SCAN single point with density of states (24 atoms, 60 k-points, 594-point k-mesh for the density of states): 27 s on 16 vCPUs (AMD EPYC)."]}}